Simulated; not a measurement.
{"formula": "AgUCl6", "space_group": "C2/m", "property": "refractive index and optical absorption", "method": {"name": "r²SCAN+rVV10 by independent particles, moved to HSE06's gap, without excitons, local fields, phonons or spin–orbit coupling", "program": "dft", "known_error": "We have no test on magnets, and in our tests on 54 other crystals with direct gaps over 1.2 eV, it missed the refractive index measured below the gap by 3% on average."}, "notes": ["Spin–orbit coupling, which is left out, splits a partly filled f shell, and may change the gap and this spectrum markedly.", "The onsets share the error of HSE06's gap. We have no test on such magnets, and in our tests on four magnetic dioxides of actinides HSE06 missed the measured gap by 0.3 eV on average.", "The remaining notes are on the crystal's structure and ground state.", "A partly filled 5f shell has several states in r²SCAN, and a calculation can end in one that is up to 0.1 eV per atom above the lowest, with another gap and another ranking of the magnetic orders. In our tests against measurement, r²SCAN bound uranium's fluorides and chlorides too strongly, by 0.06 to 0.24 eV per atom, and most at its highest valences.", "The ground state's moments on uranium are the spins alone, without the orbital moments that spin–orbit coupling brings. The real moments on uranium, and their order, may be quite different, or they may vanish.", "r²SCAN puts the filled 5f levels of uranium too high and the empty ones too low, so the real gap may be much wider than r²SCAN's, as it was by 1.5 to 2 eV in our tests of three dioxides.", "With spin–orbit coupling a gap in r²SCAN+rVV10 is usually too narrow, so it needn't be nearer the real one than the gap without.", "r²SCAN+rVV10 can choose the wrong magnetic order, or give one to a crystal that really has none."], "caution": "The crystal's structure or ground state is in some doubt; see the notes after the results.", "structure": {"cell": {"a": 6.505, "b": 11.003, "c": 6.414, "beta": 110.06}, "sites": [["Ag", "2a", 0, 0, 0], ["U", "2d", 0, 0.5, 0.5], ["Cl", "4i", 0.257, 0, 0.7317], ["Cl", "8j", 0.2328, 0.3332, 0.7449]], "relaxed_in": "r²SCAN+rVV10", "starting_structure": "a calculated one from the Open Quantum Materials Database"}, "values": {"refractive_index_at_long_wavelengths": 2.03, "electronic_permittivity": 4.12, "refractive_index_at_589_nm": 2.18, "refractive_index_at_589_nm_by_polarisation": {"along b": 2.02, "at 30° from c": 2.23, "at 50° from a": 2.29}, "birefringence_at_long_wavelengths": 0.146, "birefringence_at_589_nm": 0.27, "abbe_number": null, "onset_of_direct_absorption_at_1_per_μm_eV": 2.55, "onset_above_band_gap_eV": 0.06, "onset_of_direct_absorption_at_10_per_μm_eV": 2.69, "direct_absorption_at_589_nm_per_μm": 0, "efficiency_of_an_ideal_solar_cell_0.5_μm_thick_by_direct_absorption_percent": 11.4}, "ground_state": {"method": "r²SCAN+rVV10", "program": "dft", "energy_above_hull_meV_per_atom": 11, "magnetic_order": "antiferromagnetic", "kind_of_order_is_decided_in_this_method": false}, "notes_on_the_results": {"notes": ["Every transition is moved up by 1.08 eV, which makes the least direct gap 2.52 eV, as in HSE06. The band gap in HSE06 is 2.49 eV, and without phonons nothing is absorbed between the two.", "The transition across r²SCAN+rVV10's least direct gap is weak: its Kane energy 2|p|²/m is 0.04 eV, as a mean over polarisations. No transition at that point up to 3.0 eV higher has a mean Kane energy of 1 eV.", "Some polarisation reaches 1 per μm at 2.52 eV, and at 3.19 eV all of them do, a spread of 0.67 eV. The first polarisation lies at 51° from a and the last at 33° from c, 89° apart.", "Up to 10 eV, the mean ε₂, smoothed by 0.1 eV, has 6 peaks, of which the lowest in energy and the most prominent are 2.0 at 2.8 eV, 2.7 at 3.5 eV, 3.5 at 4.2 eV and 3.7 at 9.1 eV.", "The mean index rises by 0.3391 from 656 to 486 nm, for an Abbe number of 3.5, which doesn't count, since the crystal absorbs at or near those wavelengths.", "Sunlight (AM1.5G) offers 6.3 mA/cm² above the band gap of 2.49 eV, of which a film 500 nm thick on a mirror, with no reflection at its front, absorbs 5.7. With only the radiative loss of a perfect absorber with that gap, a film's efficiency would be 11.4%.", "In a magnet one shift for all transitions is crude, and those within an ion's own shell, which colour many such crystals, are missing. Local fields would lower the index and the absorption most for light polarised perpendicular to its layers. In our tests on four layered semiconductors, that index less the one within the layers was 0.2 to 0.6 too high, so a large birefringence may be half the real one, and a small one many times too small or of the wrong sign. With uranium, spin–orbit coupling could lower the edge by anything from almost nothing to about 1.2 eV, and no value from this spectrum is corrected for that. If p, d or f levels of uranium form a band edge, spin–orbit coupling mixes them, which can brighten a weak or forbidden transition, though not one that parity forbids, and can shrink the spread between polarisations. r²SCAN+rVV10 misplaces the f levels of uranium, so the transitions from or to them are unreliable.", "The remaining notes are on the crystal's structure and ground state.", "The crystal lies 11 meV per atom above another structure of this formula, one from our own calculations in space group R-3.", "The magnetic order is undecided, since the lowest states are too close to rank with confidence.", "The gap depends on the order: in r²SCAN+rVV10 and on the same k-points, another state, with a net moment of 1.0 μB per formula unit, has a gap that is 0.10 eV narrower."]}, "run_times": {"this_property": ["HSE06 single point with band energies (16 atoms, 24 k-points, bands at 3 k-points, spin-polarised): 7.6 min on 16 vCPUs (AMD EPYC).", "HSE06 single point with band energies (16 atoms, 24 k-points, bands at 3 k-points, spin-polarised): 5.2 min on 32 vCPUs (Intel Xeon).", "PBEsol+U single point, 2 runs (16 atoms, 9 k-points, spin-polarised): 13 to 27 s each on 4 vCPUs (Intel Xeon).", "PBEsol+U search for the lowest filling of the orbitals (16 atoms, 9 k-points, spin-polarised, light settings): 2.0 min on 4 vCPUs (Intel Xeon).", "r²SCAN+rVV10 single point with independent-particle optics, 2 runs (16 atoms, 96 k-points, spin-polarised): 63 s (1 k-point for the optics, 49 empty bands) and 18 min (102 empty bands, k·p interpolation between the k-points) on 16 vCPUs (Intel Xeon).", "Together these used 10 vCPU-hours."]}}